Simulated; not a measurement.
{"formula": "HfZr3O8", "space_group": "P-1", "property": "Bader charges", "method": {"name": "r²SCAN, with Bader's analysis of the density", "program": "our DFT code", "known_error": "In our tests on over 100 crystals, our DFT code's and VASP's mean charges of an element differed by 0.01 e in the median, and by about 0.3 e at most, in perchlorates, where our DFT code's match a calculation with all the electrons."}, "notes": ["Sites are numbered by element in the order of the structure's list, and are given only where an element's atoms differ by 0.05 e or more.", "A Bader charge is not an oxidation state: in a salt it's usually smaller, and in an alloy it also counts how the atoms share the space.", "Our own script averages the atoms' charges, and gives any maximum of the density on a bond between two like atoms of a non-metal or metalloid to those atoms.", "The values leave out spin–orbit coupling.", "The remaining notes are on the crystal's structure and ground state.", "The gap in r²SCAN is typically 20 to 30% too narrow, by our tests."], "structure": {"cell": {"a": 5.144, "b": 5.322, "c": 10.43, "alpha": 89.94, "beta": 89.92, "gamma": 80.59}, "sites": [["Hf", "2i", 0.2236, 0.2091, 0.2291], ["Zr", "2i", 0.2233, 0.2091, 0.7292], ["Zr", "2i", 0.2245, 0.7098, 0.021], ["Zr", "2i", 0.224, 0.7095, 0.5214], ["O", "2i", 0.0488, 0.9766, 0.8782], ["O", "2i", 0.0497, 0.4786, 0.8709], ["O", "2i", 0.052, 0.9795, 0.3781], ["O", "2i", 0.0527, 0.4774, 0.3706], ["O", "2i", 0.4295, 0.3435, 0.583], ["O", "2i", 0.4305, 0.3447, 0.0842], ["O", "2i", 0.4308, 0.8467, 0.1667], ["O", "2i", 0.4322, 0.8427, 0.6669]], "relaxed_in": "r²SCAN", "starting_structure": "an ordered model of a disordered alloy, made by putting other elements into a structure from the Materials Project or the Crystallography Open Database and relaxing it with the learned potential PET-OMat"}, "values": {"mean_charges_e": {"Hf": 2.73, "Zr": 2.69, "O": -1.35}, "charges_of_unlike_sites_e": {"O1": -1.38, "O2": -1.37, "O3": -1.37, "O4": -1.38, "O5": -1.32, "O6": -1.33, "O7": -1.32, "O8": -1.32}, "mean_basin_volumes_Å3": {"Hf": 9.9, "Zr": 10.0, "O": 12.6}}, "ground_state": {"method": "r²SCAN", "program": "our DFT code", "energy_above_hull_meV_per_atom": 0, "magnetic_order": "none"}, "run_times": {"this_property": ["Our DFT code, r²SCAN single point with Bader charges (24 atoms, 147 k-points): 19 s on 16 vCPUs (AMD EPYC)."]}}